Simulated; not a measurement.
{"formula": "CrTeS", "space_group": "R-3m", "property": "one free layer's structure and bands, and the energy to peel it off the crystal", "method": {"name": "r²SCAN+rVV10", "program": "dft", "known_error": "Layers with moments or a Hubbard U are all but untested against measurement, and in our tests of r²SCAN+rVV10 on others its exfoliation energies lay within the wide scatter of measurements for three crystals and 35% under the one measurement for a fourth, and of gapless layers only graphene has been compared, whose work function it put 0.3 eV too low."}, "notes": ["The layer is polar, so its work functions are for its lower face and then its upper one, by the heights in its structure.", "The layer's values leave out spin–orbit coupling.", "The free layer keeps the order of spins that it has within the crystal, and no other was tried.", "r²SCAN can give a metal moments that the real one lacks, so the layer's may be false, and so may the bands that it has with them.", "The shortest contact between the crystal's layers is S–S.", "The layer was relaxed with about 14 Å of vacuum between its images, keeping its symmetry, and wasn't tested for distortions or unstable vibrations. Its cell is converged to about 0.3% by its stress, with any steps made between relaxations in fixed cells.", "The space group and the ground state are the bulk crystal's, as are the sizes of the errors in the later notes, though their warnings about the method hold for the layer too.", "The remaining notes are on the crystal's structure and ground state.", "Without a U, r²SCAN+rVV10 can turn an insulating sulfide or selenide with moments into a metal, as r²SCAN did GaV₄S₈ in our tests, though most such metals had no gap in HSE06 either.", "r²SCAN+rVV10 can give a metal moments that are too large, or that the real one lacks, and can choose the wrong order.", "r²SCAN's large moments on Cr made several metals' volumes over 5% too large in our tests."], "caution": "The crystal's structure or ground state is in some doubt; see the notes after the results.", "structure": {"free_layer": {"layer_group_in_its_standard_setting": "p3m1", "cell": {"a": 3.447, "b": 3.447, "gamma": 120.0}, "columns": ["element", "x", "y", "height_Å", "moment_within_its_sphere_μB"], "atoms": [["Cr", 0.0, 0.0, -0.388, 2.62], ["Te", 0.6667, 0.3333, 1.571, -0.14], ["S", 0.3333, 0.6667, -1.571, -0.12]], "relaxed_in": "r²SCAN+rVV10"}, "bulk_crystal": {"cell": {"a": 3.462, "c": 38.378}, "sites": [["Cr", "6c", 0, 0, 0.0677], ["Te", "6c", 0, 0, 0.2152], ["S", "6c", 0, 0, 0.3706]], "relaxed_in": "r²SCAN+rVV10", "starting_structure": "a calculated one from the Alexandria database"}}, "values": {"exfoliation_energy_meV_per_Å2": 22.2, "exfoliation_energy_meV_per_atom": 77, "layer_band_gap_eV": 0.0, "layer_states_at_fermi_level_per_eV_per_atom": 0.33, "layer_work_function_eV": [6.12, 5.05], "layer_step_in_vacuum_level_eV": 1.07, "layer_magnetic_order": "ferromagnetic", "layer_net_moment_μB_per_formula_unit": 2.63, "layer_thickness_between_outermost_nuclei_Å": 3.14, "layer_strain_when_freed_percent": -0.4, "layer_spacing_in_the_crystal_Å": 6.4, "shortest_contact_between_layers_Å": 3.49}, "ground_state": {"method": "r²SCAN+rVV10", "program": "dft", "energy_above_hull_meV_per_atom": 119, "magnetic_order": "ferromagnetic", "kind_of_order_is_decided_in_this_method": false}, "notes_on_the_results": {"notes": ["The remaining notes are on the crystal's structure and ground state.", "The crystal's relaxation began in space group C2/m with 6 atoms in the primitive cell, and ended within 0.03 Å of the higher symmetry of space group R-3m.", "The magnetic order is undecided, since the lowest states are too close to rank with confidence."]}, "run_times": {"this_property": ["r²SCAN+rVV10 single point, 9 runs (6 atoms, 1,536 k-points, spin-polarised): 42 s to 1.9 min each on 16 vCPUs (Intel Xeon), summing to 10 min.", "r²SCAN+rVV10 single point, 2 runs (3 atoms, 256 k-points, spin-polarised, cell with vacuum): 15 to 37 s each on 4 vCPUs (Intel Xeon).", "r²SCAN+rVV10 relaxation in a fixed cell, 3 runs (3 atoms, 256 k-points, spin-polarised, cell with vacuum, 4 steps): 7 to 14 s each on 16 vCPUs (Intel Xeon), summing to 30 s.", "r²SCAN+rVV10 single point with band energies (3 atoms, 256 k-points, bands at 168 k-points, spin-polarised, cell with vacuum): 13 s on 16 vCPUs (Intel Xeon).", "Together these used 3.0 vCPU-hours."]}}